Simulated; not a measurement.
{"formula": "LiSb2F7", "space_group": "Pnma", "property": "Mössbauer parameters", "of": {"nucleus": "121Sb"}, "method": {"name": "r²SCAN+rVV10", "program": "dft", "known_error": "In our tests its isomer shifts missed 16 measured ones by 0.5 mm/s on average, and its quadrupole couplings missed 83 measured ones of various elements, three of them Sb's, by 10% in the median."}, "notes": ["The parameters are for atoms at rest. Velocities are for the γ ray of 37.13 keV. The coupling is eQVzz, for the ground level's tabulated quadrupole moment Q of −543 mb (Stone, IAEA, INDC(NDS)-0833, 2021).", "The isomer shift is against InSb, from the density at the nucleus by a straight line that is fitted to the measured shifts of 16 sites. In our tests that line put InSb itself at +0.47 mm/s, and not at zero. How well it ranks similar crystals hasn't been tested.", "Spin–orbit coupling is left out, which can move the gradients at and beside Sb. In our tests it moved some heavy elements' by next to nothing, and Bi's in Bi₂Se₃ by over half.", "The remaining notes are on the crystal's structure and ground state.", "The gap of a halide in r²SCAN+rVV10 is typically 25 to 35% too narrow, by our tests."], "caution": "The crystal's structure or ground state is in some doubt; see the notes after the results.", "structure": {"cell": {"a": 8.516, "b": 14.351, "c": 4.631}, "sites": [["Li", "4c", 0.0821, 0.25, 0.1449], ["Sb", "8d", 0.1086, 0.5992, 0.2864], ["F", "4c", 0.4087, 0.25, 0.6259], ["F", "8d", -0.0058, 0.6567, 0.6022], ["F", "8d", 0.1495, -0.0019, 0.5974], ["F", "8d", 0.1978, 0.153, 0.9432]], "relaxed_in": "r²SCAN+rVV10", "starting_structure": "a calculated one from the Materials Project"}, "values": {"sites": {"Sb": {"isomer_shift_mm_per_s": -6.47, "quadrupole_coupling_mm_per_s": 15.78, "Vzz_1e21_V_per_m2": -36.0, "asymmetry": 0.01, "Vzz_axis": "at 44° to its shortest bond (to F)"}}}, "ground_state": {"method": "r²SCAN+rVV10", "program": "dft", "energy_above_hull_meV_per_atom": 0, "magnetic_order": "none"}, "notes_on_the_results": {"notes": ["By Löwdin's projections, Sb's valence shell holds 1.76 s and 1.50 p electrons, of which the p orbital along the axis of Vzz holds 0.67 electrons, and the two across it 0.42 each on average. These counts move charge from anions to cations, so they compare only between sites with like neighbours, and to about 0.03 electron. In our tests such counts followed large changes of a gradient, but not always those of about 10%. In a few test crystals an s electron was worth about −19 mm/s of shift, and a p electron +1.", "The remaining notes are on the crystal's structure and ground state.", "Learned potentials relaxed some other structures of this formula and put them higher, and DFT didn't calculate them, so one may still be lower."]}, "run_times": {"this_property": ["r²SCAN+rVV10 single point with electric field gradients (40 atoms, 72 k-points): 21 s on 16 vCPUs (AMD EPYC).", "r²SCAN+rVV10 single point (40 atoms, 72 k-points): 30 s on 16 vCPUs (AMD EPYC).", "Together these used 14 vCPU-minutes."]}}